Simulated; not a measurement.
{"formula": "CoBr2", "space_group": "P-3m1", "property": "the electronic and static permittivities, Born charges and optical vibrations at Γ", "method": {"name": "the dielectric response, starting from the crystal as relaxed in r²SCAN+rVV10", "program": "our DFT code", "run_in": "PBEsol+U", "as_run": ["Perturbation theory here doesn't take r²SCAN+rVV10 with spin, so the crystal was relaxed again in PBEsol+U, with a U of 3.32 eV on Co. Its cell is then 4.3% larger, and its gap on the k-mesh is 1.90 eV."], "in_general": "Perturbation theory gives the electronic permittivity and Born charges, without dispersion corrections. Where it can't take the ground state's functional, the crystal is relaxed in another. Harmonic vibrations give the ions' part. Against measurements, r²SCAN's electronic permittivity was typically 5% off (HSE06's 2%), at worst 31% high or 66% low, and the top frequency 3%. Across 120 crystals, r²SCAN's static permittivity was typically 4% off below 20, and 21% above. Our DFT code gives the electrons' response and force constants. A repeat uses VASP. Our own scripts take slopes where VASP gives only forces or Berry phases, impose symmetry and sum rules, find the modes, and apply Gonze and Lee's formulas.", "caveats": ["In our tests on other crystals, without a U, PBEsol's electronic permittivity was typically 10% above measurement, and more at narrow gaps."]}, "notes": ["Our DFT code calculated the response to a field and the vibrations at Γ by perturbation theory in PBEsol+U, for the relaxed crystal, in its magnetic order."], "values": {"electronic_permittivity": 4.5, "static_permittivity": 6.4, "refractive_index": 2.122, "birefringence": 0.346, "lowest_optical_vibration_at_Γ_in_cm⁻¹": 100, "highest_vibration_at_Γ_without_the_longitudinal_shift_in_cm⁻¹": 201, "highest_vibration_at_Γ_with_the_longitudinal_shift_in_cm⁻¹": 219}, "structure": {"cell": {"a": 3.719, "c": 6.061}, "sites": [["Co", "1a", 0, 0, 0], ["Br", "2d", "1/3", "2/3", 0.2353]], "relaxed_in": "r²SCAN+rVV10", "starting_structure": "a calculated one from the Materials Project"}, "notes_on_the_results": {"notes": ["Perturbation theory here doesn't take r²SCAN+rVV10 with spin, so the crystal was relaxed again in PBEsol+U, with a U of 3.32 eV on Co. Its cell is then 4.3% larger, and its gap on the k-mesh is 1.90 eV. In our tests on other crystals, without a U, PBEsol's electronic permittivity was typically 10% above measurement, and more at narrow gaps.", "Electronic permittivity ε∞, with the ions held: 4.98 in the plane of a and b and 3.55 along c, with a mean of 4.50. Well below the gap and above the vibrations, the mean gives a refractive index of 2.122, and the birefringence is 0.346, with the lower index for a field along c.", "Born charges in e, as means over directions: Co +1.90 (principal values +1.06, +2.32 and +2.32), Br −0.95 (principal values −1.16, −1.16 and −0.53).", "Static permittivity, with the ions free and the cell held: 7.54 in the plane of a and b and 3.97 along c, with a mean of 6.35. Of the 1.85 that the ions add to the mean, 1.71 comes from the vibration at 178 cm⁻¹ (kinetic energy 73% Co and 27% Br). The polar vibrations' mean frequency, weighted by what each adds and taken over inverse squares, is 180 cm⁻¹.", "Optical vibrations at Γ, without the longitudinal shift, in cm⁻¹: 100 (×2), 154, 178* (×2), 201*. Those marked * are infrared-active. The lowest one's kinetic energy is 100% Br, and the highest one's 73% Co and 27% Br. With the field that a long polar wave brings, the highest frequency in any direction is 219 cm⁻¹."]}, "run_times": {"this_calculation": ["Our DFT code, PBEsol+U single point, 4 runs (6 atoms, spin-polarised): from 3 s (36 k-points, light settings) to 9 s (72 k-points) on 4 vCPUs (Intel Xeon), summing to 27 s.", "Our DFT code, PBEsol+U search for the lowest filling of the orbitals, 2 runs (6 atoms, 36 k-points, spin-polarised, light settings): 2 to 7 s each on 4 vCPUs (Intel Xeon).", "Our DFT code, PBEsol+U relaxation, 2 runs (6 atoms, spin-polarised): 26 s (72 k-points, 11 steps) and 55 s (300 k-points, 4 steps) on 4 vCPUs (Intel Xeon).", "Our DFT code, PBEsol+U single point with band energies, 2 runs (6 atoms, 300 k-points, spin-polarised): 8 s (bands at 17 k-points) and 25 s (bands at 62 k-points) on 4 vCPUs (Intel Xeon).", "Our DFT code, PBEsol+U DFPT Γ-point phonons, permittivity and Born charges with their ground state (6 atoms, 144 k-points, 192-point k-mesh for the field's response in a reduced basis, spin-polarised): 1.9 min on 16 vCPUs (Intel Xeon).", "Together these used 40 vCPU-minutes."]}}